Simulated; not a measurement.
{"formula": "Li2PbGeS4", "space_group": "I-42m", "property": "relaxed structure and ground state", "method": {"name": "r²SCAN+D3", "program": "dft", "in_general": "The crystal is relaxed with density functional theory in a plane-wave PAW code, using r²SCAN+D3, with spin. That is r²SCAN, a meta-GGA functional, with the D3(BJ) correction for dispersion forces. DFT starts from a learned potential's guess (PET-MAD or PET-OMat) where that lies near the starting structure, and from the starting structure too where the guess goes far. A few collinear magnetic orders are tried wherever a moment survives, and the relaxation keeps the starting symmetry unless such an order lowers it. All this is at 0 K, for perfectly ordered crystals, without zero-point energy, spin–orbit coupling or a Hubbard U. D3 adds an attraction between pairs of atoms, whose strength goes by their elements and their numbers of neighbours. It is used with Becke–Johnson damping and without its three-body term. D4 has one, but its pair terms differ too, since they depend on charges and have other fitted numbers. In the binding between layers, chains or molecules, that difference outweighed the triples in about half of 38 crystals that we compared. For some elements the pairs' strength can change abruptly with the number of neighbours, which put steps of up to 75 meV per atom in the energies of their measured crystals as we scaled the cells. Such steps turned up with Cr, Mn, Fe, Co, Ni, Ge, Mo, Tc, Ru, Pd, In, Sn, W, Re, Tl and Pb, though seldom with some of them.", "caveats": ["Spin–orbit coupling, which is left out, may narrow this gap. In our tests on 186 insulators with lead, pooled over methods from PBE and r²SCAN to hybrids and G₀W₀, it took 0.3 eV off the gap in the median, and up to 1.4."]}, "notes": ["The dispersion term of r²SCAN+D3 can change abruptly with an atom's number of neighbours. As we scaled measured crystals' cells, this put steps of up to 5 meV per atom in the energies of some with Ge, and of up to 6 meV per atom in the energies of some with Pb. We didn't check this crystal or its elements' references for such a step. One could make its cell and energy wrong."], "structure": {"cell": {"a": 6.491, "c": 7.77}, "sites": [["Li", "4d", 0, 0.5, 0.25], ["Pb", "2a", 0, 0, 0], ["Ge", "2b", 0, 0, 0.5], ["S", "8i", 0.1978, 0.1978, 0.3377]], "relaxed_in": "r²SCAN+D3", "starting_structure": "a measured one from the Crystallography Open Database", "before_relaxation": {"space_group": "I-42m", "cell": {"a": 6.522, "c": 7.76}, "sites": [["Li", "4d", 0, 0.5, 0.25], ["Pb", "2a", 0, 0, 0], ["Ge", "2b", 0, 0, 0.5], ["S", "8i", 0.197, 0.197, 0.3376]]}}, "values": {"volume_Å3_per_atom": 20.46, "density_g_per_cm3": 4.28, "formation_energy_eV_per_atom": -0.973, "band_gap_eV": 2.64, "least_direct_gap_eV": 2.71, "magnetic_order": "none"}, "measured": ["Measured at an unlisted temperature: a = 6.522 Å and c = 7.760 Å (Aitken et al., Chemistry of Materials, 2001; COD 4002652). The relaxed volume is 0.8% smaller. In the measured cell, the relaxed fractional coordinates put every atom within 0.01 Å of its measured place."], "notes_on_the_results": {"notes": ["Relaxed Li₂PbGeS₄: space group I-42m, 8 atoms in the primitive cell, 20.46 Å³ per atom, 4.28 g/cm³", "Neighbours: Li has 4 S at 2.44 Å [LiS₄, with angles of 94 and 148°]. Pb has 8 S (4 at 3.05 and 4 at 3.19 Å) [PbS₈ triangular dodecahedron]. Ge has 4 S at 2.21 Å [GeS₄ tetrahedron]. S has 1 Ge at 2.21 Å, 2 Li at 2.44 Å and 2 Pb at 3.05 and 3.19 Å. The shortest Li–Pb distance is 3.78 Å, Li–Ge 3.78 Å, Li–Li 3.89 Å and Pb–Ge 3.89 Å.", "Formation energy: −0.973 eV per atom, from bcc Li (space group Im-3m), fcc Pb (space group Fm-3m), Ge (space group Fd-3m) and orthorhombic S₈ (space group Fddd).", "Magnetism: no moments survive from a start with parallel spins.", "Band gap (r²SCAN+D3): 2.64 eV, indirect, from the zone-boundary point k = (0.5, 0, 0.5) to a point near k = (0.29, 0.29, 0.57). The least direct gap is 2.71 eV, at a point near k = (0.7, 0, 0.17). Spin–orbit coupling, which is left out, may narrow this gap. In our tests on 186 insulators with lead, pooled over methods from PBE and r²SCAN to hybrids and G₀W₀, it took 0.3 eV off the gap in the median, and up to 1.4. Here k is in the reciprocal axes of the conventional cell."]}, "run_times": {"this_calculation": ["The learned potential PET-MAD, first guess at the structure, which DFT may not use (8 atoms): 10 s on 4 vCPUs (Intel Xeon).", "r²SCAN+D3 single point (8 atoms, 75 k-points, spin-polarised): 28 s on 4 vCPUs (Intel Xeon).", "r²SCAN+D3 relaxation, 2 runs (8 atoms): 18 s (75 k-points, 6 steps) and 30 s (6×6×6 k-mesh, 4 steps) on 4 vCPUs.", "r²SCAN+D3 single point with band energies, 4 runs (8 atoms, 75 k-points): from 7 s (bands at 11 k-points) to 13 s (bands at 60 k-points) on 4 vCPUs (Intel Xeon), summing to 40 s.", "s-dftd3, D3 dispersion energies at several volumes (8 atoms): 1 s on 4 vCPUs (AMD EPYC).", "Together these used 8.5 vCPU-minutes."]}}